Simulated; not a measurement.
{"material": "Co(0001) on PbO(001) (litharge structure)", "family": "metal films on oxides and halides", "design": {"metal": "Co(0001)", "substrate": "PbO(001)"}, "interface": "Co(0001) on PbO(001) (litharge structure)", "metal_structure": "hcp", "model": "A clean film on a clean face, at 0 K. It is strained to a common cell with at least six of its atoms to a layer, and never to a smaller one or a multiple of that, even where the two lattices match, so it usually meets the face at many different sites. The work of adhesion is the work to part them, or twice the metal's surface energy if that is less. The contact angle follows from it by the Young–Dupré equation.", "method": "r²SCAN+rVV10 with PAW at 450 eV, in the DFT code. The learned potential PET-MAD searched for the face's reconstruction and the film's placing, and DFT relaxed the lowest that it found, with the ceramic's lower half held and the film's outer layers rigid. There is no dipole correction. Each material's crystal and surface energy, and an insulator's band edges, were calculated once beforehand, and aren't among this design's timed runs.", "check_against_measurements": {"summary": "The work of adhesion was compared with published wetting, mostly read at second hand (Harding 1970, Ogino 1973, Li 1992, Gladkikh 2015, and others). Nearly all is of liquid drops, whose works were divided by 0.78, the median ratio of the liquids' measured tensions to the calculated surface energies. On 46 pairs, changes were 0.73 J/m² off, against 0.84 for predicting none, but changes of substrate alone were no better than predicting none, and Fe, Co and Ni on silica came out about 1 J/m² too low. So the least change is supported only for a change of metal. A single contact angle, fitted to all pairs, does better, at 0.60. Pairs that reacted in the laboratory were left out, though some are allowed here, such as Ti on MgO. The angle was not scored, and the height and the barrier are unchecked. Three pairs that were found later, on Y₂O₃ and BaTiO₃, were missed by 0.4 to 0.6 J/m², and leave those figures nearly as they are. Only 16 of the listed crystals were compared, so the rest are unchecked, as are films of Sb, Bi and compounds.", "properties": {"work of adhesion": {"bar": "missed, with an error in a change of 0.73 J/m² where at most 0.45 was allowed, and 73% of signs right where 80% were needed", "least_change_taken_as_resolved": "0.8 J/m²"}}, "failed": {"a work of adhesion's change between two substrates": "an error in a change of 0.68 J/m², against a bar of 0.45 and 0.60 for predicting no change"}}, "warnings": ["A barrier below about 1 eV may be no barrier at all, since r²SCAN's Fermi level stops near its own conduction edge, which lies up to 0.8 eV below HSE06's.", "The pair was screened for reactions by a potential with no spin, which can miss this metal's.", "There is no spin–orbit coupling, which weakens the bonds of metallic bismuth, and lowers the conduction edge of a compound of lead or bismuth."], "work_of_adhesion_J_per_m2": 0.9, "work_to_part_J_per_m2": 0.9, "work_to_part_before_sides_relax_J_per_m2": 0.92, "work_to_part_by_PET_MAD_J_per_m2": 0.92, "given_back_as_sides_relax_J_per_m2": {"film": 0.01, "ceramic": 0.01}, "contact_angle_degrees": 130, "metal_surface_energy_J_per_m2": 2.55, "ceramic_surface_energy_mean_of_both_faces_J_per_m2": 0.19, "first_layer_above_highest_ceramic_atom_angstrom": 2.55, "first_layer_to_nearest_ceramic_atom": {"Co–Pb": {"least_angstrom": 2.61, "mean_angstrom": 3.05, "film_atoms": 15, "film_atoms_near_the_least": 6, "near_means_within_angstrom": 0.35}, "Co–O": {"least_angstrom": 3.74, "mean_angstrom": 3.95, "film_atoms": 15, "film_atoms_near_the_least": 15, "near_means_within_angstrom": 0.35}}, "in_the_top_angstrom_of_a_cell_of_the_bare_face": "1 Pb", "area_angstrom2": 79.2, "film_principal_strains": [0.0211, -0.0175], "angle_as_laid_between_film_shortest_in_plane_bond_and_face_shortest_repeat_degrees": 12.5, "k_mesh": [3, 3, 1], "electron_barrier_with_HSE06_edges_eV": 0.64, "ceramic_HSE06_gap_on_its_mesh_eV": 1.89, "barrier_range_over_the_middle_atoms_eV": 0.16, "barrier_definition": "The bulk's HSE06 conduction edge, lined up on the electrostatic potential at the slab's middle atoms, less the slab's r²SCAN+rVV10 Fermi level. The range is the span of those atoms' line-ups. That span is between single sites of a thin, relaxed slab, and isn't the mean's error. In 173 test designs the innermost atoms alone moved the mean by at most about 0.25 eV.", "bulk_HSE06_and_r2SCAN_edges_seconds_on_16_CPUs": 52, "crystals": ["PbO is indexed in P4/nmm, with a = 3.979 Å, c = 5.008 Å, as DFT relaxed it. It started from the Crystallography Open Database's entry 9012701, which PET-MAD relaxed first."], "structure_relaxed_by_PET_MAD": {"cell_angstrom": [[3.979, 7.958, 0.0], [-7.958, 3.979, 0.0], [0.0, 0.0, 27.007]], "elements": ["Pb", "Pb", "Pb", "Pb", "Pb", "O", "O", "O", "O", "O", "O", "O", "O", "O", "O", "Pb", "Pb", "Pb", "Pb", "Pb", "Pb", "Pb", "Pb", "Pb", "Pb", "O", "O", "O", "O", "O", "O", "O", "O", "O", "O", "Pb", "Pb", "Pb", "Pb", "Pb", "Co", "Co", "Co", "Co", "Co", "Co", "Co", "Co", "Co", "Co", "Co", "Co", "Co", "Co", "Co", "Co", "Co", "Co", "Co", "Co", "Co", "Co", "Co", "Co", "Co", "Co", "Co", "Co", "Co", "Co", "Co", "Co", "Co", "Co", "Co", "Co", "Co", "Co", "Co", "Co", "Co", "Co", "Co", "Co", "Co", "Co", "Co", "Co", "Co", "Co", "Co", "Co", "Co", "Co", "Co", "Co", "Co", "Co", "Co", "Co"], "positions_angstrom": [[-3.98, 5.969, 5.5], [-3.98, 9.948, 5.5], [-0.001, 1.99, 5.5], [-0.001, 5.969, 5.5], [-3.98, 1.99, 5.5], [-3.981, 3.981, 6.695], [-3.981, 7.96, 6.695], [-0.002, 0.002, 6.695], [-0.002, 3.981, 6.695], [-0.002, 7.96, 6.695], [-1.992, 5.97, 6.697], [-1.992, 9.948, 6.697], [-5.97, 5.97, 6.697], [1.987, 5.97, 6.697], [-1.992, 1.991, 6.697], [-1.99, 3.979, 7.889], [-1.99, 7.958, 7.889], [-5.968, 3.979, 7.889], [1.989, 3.979, 7.889], [1.989, 7.958, 7.889], [-3.992, 5.961, 10.88], [-3.966, 9.952, 10.878], [0.017, 1.991, 10.867], [-0.002, 5.969, 10.864], [-3.993, 1.99, 10.866], [-4.009, 3.974, 12.064], [-3.986, 7.958, 12.08], [0.032, 0.004, 12.062], [-0.0, 3.983, 12.053], [-0.002, 7.956, 12.054], [-2.003, 5.941, 12.049], [-1.997, 9.923, 12.098], [-5.965, 5.985, 12.107], [2.0, 6.0, 12.053], [-1.989, 1.994, 12.007], [-1.987, 3.971, 13.23], [-1.994, 7.953, 13.241], [-5.972, 3.978, 13.27], [-5.966, 7.965, 13.243], [1.986, 7.962, 13.225], [-1.662, 7.38, 15.668], [-2.472, 9.776, 15.69], [-4.838, 10.296, 15.688], [-7.237, 10.826, 15.679], [-0.867, 11.632, 15.668], [-3.259, 12.162, 15.668], [-5.643, 12.686, 15.653], [-0.083, 9.256, 15.684], [0.705, 13.5, 15.685], [-1.663, 14.018, 15.693], [-4.047, 14.541, 15.688], [1.52, 11.097, 15.651], [-0.074, 15.877, 15.69], [-2.467, 16.409, 15.669], [-4.849, 16.941, 15.671], [-0.307, 7.838, 17.56], [-1.103, 10.224, 17.563], [-3.498, 10.757, 17.564], [-5.884, 11.284, 17.566], [0.484, 12.079, 17.556], [-1.906, 12.618, 17.57], [-4.295, 13.143, 17.549], [-6.68, 13.678, 17.546], [2.076, 13.935, 17.56], [-0.31, 14.467, 17.563], [-2.705, 14.995, 17.569], [-5.085, 15.529, 17.562], [-2.704, 8.374, 17.567], [-5.086, 8.904, 17.567], [-3.503, 17.391, 17.549], [-1.656, 7.39, 19.503], [-2.452, 9.777, 19.503], [-4.839, 10.308, 19.503], [-7.226, 10.838, 19.503], [-0.86, 11.634, 19.503], [-3.247, 12.164, 19.503], [-5.635, 12.695, 19.503], [-0.064, 9.246, 19.503], [0.732, 13.491, 19.503], [-1.656, 14.021, 19.503], [-4.043, 14.552, 19.503], [1.527, 11.103, 19.503], [-0.064, 15.878, 19.503], [-2.452, 16.408, 19.503], [-4.839, 16.939, 19.503], [-0.329, 7.832, 21.507], [-1.125, 10.219, 21.507], [-3.512, 10.75, 21.507], [-5.9, 11.28, 21.507], [0.466, 12.076, 21.507], [-1.921, 12.606, 21.507], [-4.308, 13.137, 21.507], [-6.696, 13.668, 21.507], [2.058, 13.933, 21.507], [-0.329, 14.463, 21.507], [-2.717, 14.994, 21.507], [-5.104, 15.524, 21.507], [-2.717, 8.362, 21.507], [-5.104, 8.893, 21.507], [-3.512, 17.381, 21.507]]}, "structure_relaxed_by_DFT": {"cell_angstrom": [[3.979, 7.958, 0.0], [-7.958, 3.979, 0.0], [0.0, 0.0, 27.007]], "elements": ["Pb", "Pb", "Pb", "Pb", "Pb", "O", "O", "O", "O", "O", "O", "O", "O", "O", "O", "Pb", "Pb", "Pb", "Pb", "Pb", "Pb", "Pb", "Pb", "Pb", "Pb", "O", "O", "O", "O", "O", "O", "O", "O", "O", "O", "Pb", "Pb", "Pb", "Pb", "Pb", "Co", "Co", "Co", "Co", "Co", "Co", "Co", "Co", "Co", "Co", "Co", "Co", "Co", "Co", "Co", "Co", "Co", "Co", "Co", "Co", "Co", "Co", "Co", "Co", "Co", "Co", "Co", "Co", "Co", "Co", "Co", "Co", "Co", "Co", "Co", "Co", "Co", "Co", "Co", "Co", "Co", "Co", "Co", "Co", "Co", "Co", "Co", "Co", "Co", "Co", "Co", "Co", "Co", "Co", "Co", "Co", "Co", "Co", "Co", "Co"], "positions_angstrom": [[-3.98, 5.969, 5.5], [-3.98, 9.948, 5.5], [-0.001, 1.99, 5.5], [-0.001, 5.969, 5.5], [-3.98, 1.99, 5.5], [-3.981, 3.981, 6.695], [-3.981, 7.96, 6.695], [-0.002, 0.002, 6.695], [-0.002, 3.981, 6.695], [-0.002, 7.96, 6.695], [-1.992, 5.97, 6.697], [-1.992, 9.948, 6.697], [-5.97, 5.97, 6.697], [1.987, 5.97, 6.697], [-1.992, 1.991, 6.697], [-1.99, 3.979, 7.889], [-1.99, 7.958, 7.889], [-5.968, 3.979, 7.889], [1.989, 3.979, 7.889], [1.989, 7.958, 7.889], [-4.01, 5.967, 10.71], [-3.96, 9.932, 10.713], [0.043, 1.992, 10.682], [0.003, 5.963, 10.687], [-4.018, 1.965, 10.677], [-4.025, 3.954, 11.865], [-3.988, 7.949, 11.925], [0.049, 0.003, 11.876], [0.004, 3.98, 11.871], [-0.004, 7.943, 11.878], [-2.009, 5.922, 11.864], [-1.998, 9.903, 11.939], [-5.964, 5.985, 11.951], [2.005, 6.003, 11.878], [-1.987, 1.983, 11.787], [-2.008, 3.939, 13.041], [-1.982, 7.909, 13.085], [-5.966, 3.959, 13.097], [-5.983, 7.984, 13.09], [2.007, 7.988, 13.048], [-1.652, 7.415, 15.624], [-2.456, 9.791, 15.668], [-4.828, 10.304, 15.684], [-7.23, 10.836, 15.668], [-0.867, 11.644, 15.632], [-3.235, 12.171, 15.635], [-5.643, 12.679, 15.6], [-0.054, 9.283, 15.667], [0.727, 13.516, 15.669], [-1.647, 14.024, 15.672], [-4.04, 14.533, 15.678], [1.545, 11.138, 15.604], [-0.06, 15.886, 15.67], [-2.444, 16.405, 15.624], [-4.833, 16.957, 15.655], [-0.291, 7.854, 17.576], [-1.079, 10.243, 17.576], [-3.473, 10.771, 17.58], [-5.864, 11.301, 17.577], [0.503, 12.092, 17.567], [-1.882, 12.63, 17.579], [-4.275, 13.146, 17.565], [-6.646, 13.695, 17.554], [2.104, 13.959, 17.574], [-0.286, 14.482, 17.584], [-2.682, 15.013, 17.582], [-5.065, 15.543, 17.573], [-2.679, 8.387, 17.582], [-5.069, 8.912, 17.584], [-3.47, 17.396, 17.569], [-1.663, 7.394, 19.627], [-2.459, 9.781, 19.627], [-4.846, 10.312, 19.627], [-7.234, 10.842, 19.627], [-0.868, 11.638, 19.627], [-3.255, 12.168, 19.627], [-5.642, 12.699, 19.627], [-0.072, 9.25, 19.627], [0.724, 13.495, 19.627], [-1.663, 14.025, 19.627], [-4.051, 14.556, 19.627], [1.52, 11.107, 19.627], [-0.072, 15.882, 19.627], [-2.459, 16.412, 19.627], [-4.846, 16.943, 19.627], [-0.337, 7.836, 21.63], [-1.133, 10.223, 21.63], [-3.52, 10.754, 21.63], [-5.908, 11.284, 21.63], [0.459, 12.08, 21.63], [-1.929, 12.61, 21.63], [-4.316, 13.141, 21.63], [-6.703, 13.672, 21.63], [2.05, 13.937, 21.63], [-0.337, 14.467, 21.63], [-2.724, 14.998, 21.63], [-5.112, 15.528, 21.63], [-2.724, 8.366, 21.63], [-5.112, 8.897, 21.63], [-3.52, 17.385, 21.63]]}, "notes_on_the_results": {"warnings": ["The ceramic itself would cleave for less than the work of adhesion, at 0.38 J/m²."]}, "run_times": ["search of a film's placings with PET-MAD (100 atoms): 65 s on 16 vCPUs (AMD EPYC).", "r²SCAN+rVV10 relaxation of a slab, 5 runs (40 to 100 atoms): 31 to 626 s each on 16 vCPUs (AMD EPYC, Intel Xeon).", "r²SCAN+rVV10 levels of a slab (100 atoms): 221 s on 16 vCPUs (AMD EPYC)."]}